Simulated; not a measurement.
{"formula": "Ac4Bi2N2S", "space_group": "C2/m", "property": "optical response and colour of a metal", "method": {"name": "r²SCAN+rVV10", "program": "dft", "known_error": "In our tests on 21 metals, its reflectance near 633 nm missed the measured one by 4 percentage points in the median, but by 19 to 28 in copper, TiN and AuAl₂, and in an earlier test by 38 in VN."}, "notes": ["The spectrum is that of independent particles, without local fields or spin–orbit coupling. The free electrons' damping isn't calculated, but taken as 0.1 eV. The transitions between bands are smeared by 0.1 eV, and their lifetimes, which would smooth peaks and dips, are left out.", "A reflectance is a flat surface's at normal incidence, and the colour is that of its mirror reflection in daylight. They and ε are means over polarisations. The film is free-standing and has that mean ε, and the sunlight is AM1.5G. The sphere is far smaller than the wavelength, and a value for a range is a mean over photon energy."], "caution": "Some of these results are doubtful; see the notes after them.", "values": {"unscreened_plasma_energy_of_free_electrons_eV": null, "polarisation_of_plasmon_and_onset": "none, as they are those of the mean ε", "lowest_plasmon_eV": null, "interband_onset_eV": null, "reflectance_percent": {"450 nm": 36, "550 nm": 32, "633 nm": 31, "650 nm": 30}, "permittivity_at_633_nm": {"ε1": 11, "ε2": 3.9}, "interband_ε2": {"0.5 eV": 2.2, "0.75 eV": 2.0, "1 eV": 2.2, "1.25 eV": 3.2, "1.5 eV": 2.9, "2 eV": 4.0, "3 eV": 9.9, "5 eV": 8.5}, "colour_CIELAB": {"L*": 64, "a*": -1, "b*": -4, "C*": 4}, "sunlight_absorbed_by_an_opaque_piece_percent": 70, "daylight_through_a_10_nm_film_percent": 50, "width_of_hyperbolic_range_eV": 0.06, "absorption_of_a_small_sphere_in_water_um2_per_um3": {"400 to 700 nm": 6.8, "700 to 1350 nm": 2.4}, "mean_interband_ε2_from_800_to_2500_nm": 2.5}, "structure": {"cell": {"a": 15.419, "b": 4.548, "c": 8.316, "beta": 110.47}, "sites": [["Bi", "4i", 0.1087, 0, 0.5435], ["Ac", "4i", 0.2142, 0, 0.1491], ["Ac", "4i", 0.4777, 0, 0.2193], ["N", "4i", 0.328, 0, 0.0038], ["S", "2a", 0, 0, 0]], "relaxed_in": "r²SCAN+rVV10", "starting_structure": "a calculated one from the Alexandria database"}, "ground_state": {"method": "r²SCAN+rVV10", "program": "dft", "energy_above_hull_meV_per_atom": 17, "magnetic_order": "none"}, "notes_on_the_results": {"notes": ["In this method it is a semimetal, whose few free carriers depend on how the Fermi level is smeared. Their plasma energy comes out about 1.2 eV (1.4 along b, 1.3 at 7° from a and 0.6 nearly perpendicular to the ab plane), which is too rough to count as a value, and the plasmon gets none either.", "Up to 8 eV, the mean ε₂ of the transitions between bands has a local peak of 11 at 3.7 eV. It is already over 1 at 0.3 eV, the lowest energy that is looked at, so no onset is given.", "At 633 nm, depending on the polarisation, the reflectance runs from 25 to 35%, a contrast of 10 points.", "The absorption of a small sphere of it in water has no strong, clear peak between 0.5 and 5 eV, but rises to 49 μm² per μm³ by 5 eV. The sphere's plasmon needs ε₁ near −3.5 and a small ε₂.", "From 0.36 eV to 0.42 eV the crystal is hyperbolic: ε₁ is negative for one polarisation and positive for another, and in both larger in size than ε₂. The loss matters least at 0.40 eV, where ε is −8.2 + 7.5i along b and 7.8 + 0.95i nearly perpendicular to the ab plane. Its lower end is set by the negative ε₁, and just beyond it ε is −13 + 13i along b. Its upper end is set by the negative ε₁, and just beyond it ε is −5.5 + 5.7i along b.", "The remaining notes are on the crystal's structure and ground state.", "The ground state's bands, in r²SCAN+rVV10, touch or overlap only slightly, and that functional can close a real gap."]}, "run_times": {"this_property": ["r²SCAN+rVV10 single point with independent-particle optics (9 atoms, 240 k-points, 122 empty bands, k·p interpolation between the k-points): 33 min on 16 vCPUs (Intel Xeon)."]}}